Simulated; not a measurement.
{"formula": "KNaUBr6", "space_group": "P-31c", "property": "effective masses", "method": {"name": "r²SCAN+U without spin–orbit coupling or phonons, as the bare bands' conductivity masses, averaged over each edge's carriers at 300 K", "program": "The DFT code and BoltzTraP2 26.3.1"}, "notes": ["A carrier's mass is the harmonic mean over directions.", "The distance to the next band is the least at one k-point, among the states within 0.1 eV of the edge.", "A density-of-states mass is that of one band with both spins which would hold as many carriers.", "Spin–orbit coupling splits a degenerate valence top, and can make the holes' density-of-states mass lighter.", "The moments are held in their order, which a real crystal may have lost at 300 K. Another order, even of nearly the same energy, can halve or double a heavy mass.", "Values are capped at 50 mₑ. A heavier mass is only rough, and the interpolation's noise can make it far too light.", "These masses can depend strongly on the U, and with the same U two codes differed by a quarter in one of our tests. Real carriers in such a crystal may hop as small polarons, which are left out.", "In reality an actinide's 5f bands are much changed by spin–orbit coupling and by correlation, which are left out, so the figures for any edge that is made of them are only a rough guide.", "Coordinates of k are in the reciprocal axes of the conventional cell.", "The remaining notes are on the crystal's structure and ground state.", "The ground state's moments on uranium are the spins alone, without the orbital moments that spin–orbit coupling brings. The real moments on uranium, and their order, may be quite different, or they may vanish.", "In our tests on UO₂, CeO₂ and CeF₃, the gap in r²SCAN+U was about 1 to 3 eV too narrow (against the measured gaps in Chen and Kaltsoyannis, J. Phys. Chem. C 126, 11426, 2022; Lukens et al., Chemical Science, 2023; and Itoh et al., Journal of Luminescence, 2009).", "With spin–orbit coupling a gap in r²SCAN+U is usually too narrow, so it needn't be nearer the real one than the gap without.", "r²SCAN+U can choose the wrong magnetic order, or give one to a crystal that really has none."], "caution": "Some of these results are doubtful; see the notes after them.", "structure": {"cell": {"a": 7.438, "c": 14.072}, "sites": [["K", "2b", 0, 0, 0], ["Na", "2c", "1/3", "2/3", 0.25], ["U", "2d", "2/3", "1/3", 0.25], ["Br", "12i", 0.0176, 0.3726, 0.6341]], "relaxed_in": "r²SCAN+U (U = 1 eV on uranium)", "starting_structure": "a calculated one from the Alexandria database"}, "values": {"electron_mass_mₑ": 39, "electron_masses_by_direction_mₑ": {"in the ab plane": 29, "along c": "over 50"}, "electron_density_of_states_mass_mₑ": 15, "effective_density_of_conduction_states_at_300_K_per_cm3": 1.4e+21, "conduction_bottom_at": "M", "distance_to_the_next_conduction_band_of_its_spin_eV": 0.0, "distance_to_the_conduction_bottom_of_the_other_spin_eV": 1.0, "hole_mass_mₑ": 21, "hole_masses_by_direction_mₑ": {"in the ab plane": 16, "along c": "over 50"}, "hole_density_of_states_mass_mₑ": 14, "effective_density_of_valence_states_at_300_K_per_cm3": 1.3e+21, "valence_top_at": "near k = (0.67, −0.33, 0.44)", "distance_to_the_next_valence_band_of_its_spin_eV": 0.0, "distance_to_the_valence_top_of_the_other_spin_eV": 0.84}, "ground_state": {"method": "r²SCAN+U", "program": "dft", "energy_above_hull_meV_per_atom": 7, "magnetic_order": "ferromagnetic", "kind_of_order_is_decided_in_this_method": false}, "notes_on_the_results": {"notes": ["Electrons, whose edge lies at M: 29.1 mₑ in the ab plane and 110 along c, with a harmonic mean of 38.5. Their density-of-states mass, that of one band with both spins which would hold as many carriers as all their valleys do, is 14.6 mₑ. At the edge's own wavevector, the next band of its spin lies 0.03 eV higher. Among the states within 0.1 eV of the edge, that vertical distance falls to zero. The other spin's edge lies about 1.00 eV higher.", "Holes, whose edge lies at a point near k = (0.67, −0.33, 0.44): 16.0 mₑ in the ab plane and 51 along c, with a harmonic mean of 20.7. Their density-of-states mass, that of one band with both spins which would hold as many carriers as all their valleys do, is 14.1 mₑ. Two bands of one spin meet at the edge, to within 5 meV. The other spin's edge lies about 0.84 eV lower.", "The gap of these bands, 1.81 eV, is well under HSE06's, 3.16, so their edges may be other states than the real ones, or have other shapes.", "A check of the slopes at some points suggests that the interpolation makes the holes about 8% too heavy.", "The remaining notes are on the crystal's structure and ground state.", "The magnetic order is undecided, since the lowest states are too close to rank with confidence. The spins lie 7.4 Å or more apart and hardly couple, so they would be paramagnetic at all but the lowest temperatures."], "on_the_method": {"known_error": "We have no test on magnets or on bands as narrow as its electrons' and holes', whose masses depend strongly on the functional and the U, and whose real carriers often hop as small polarons."}}, "run_times": {"this_property": ["r²SCAN+U single point with band energies, 5 runs (18 atoms, 75 k-points, spin-polarised): from 33 s (bands at 1 k-point) to 5.2 min (bands at 320 k-points) on 16 vCPUs (Intel Xeon), summing to 12 min.", "BoltzTraP2, band interpolation and Boltzmann transport (18 atoms, 8 bands, 48 irreducible k-points): 3 s on 4 vCPUs (AMD EPYC).", "Together these used 3.1 vCPU-hours."]}}